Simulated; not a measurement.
{"formula": "MnC6H2O4N2·2H2O", "space_group": "P-1", "property": "refractive index and optical absorption", "method": {"name": "r²SCAN+rVV10 by independent particles, moved to HSE06's gap, without excitons, local fields, phonons or spin–orbit coupling", "program": "dft", "known_error": "We have no test on magnets, and in our tests on 54 other crystals with direct gaps over 1.2 eV, it missed the refractive index measured below the gap by 3% on average."}, "notes": ["The onsets share the error of HSE06's gap. In our tests on eight chalcogenides of divalent manganese, HSE06 missed the measured gap by 0.3 eV on average, and was about 1 eV too narrow in the one oxide.", "The remaining notes are on the crystal's structure and ground state.", "Without a U, the gap in r²SCAN+rVV10 of a compound with moments on an open d shell can be several times too narrow.", "r²SCAN+rVV10 can choose the wrong magnetic order, or give one to a crystal that really has none."], "caution": "Some of these results are doubtful; see the notes after them.", "values": {"refractive_index_at_long_wavelengths": 1.74, "electronic_permittivity": 3.04, "refractive_index_at_589_nm": 1.8, "refractive_index_at_589_nm_by_polarisation": {"at 47° from a": 1.58, "at 25° from c": 1.87, "at 41° from b": 1.93}, "birefringence_at_long_wavelengths": 0.361, "birefringence_at_589_nm": 0.357, "abbe_number": null, "onset_of_direct_absorption_at_1_per_μm_eV": 2.39, "onset_above_band_gap_eV": 0.09, "onset_of_direct_absorption_at_10_per_μm_eV": 5.17, "direct_absorption_at_589_nm_per_μm": 0, "efficiency_of_an_ideal_solar_cell_0.5_μm_thick_by_direct_absorption_percent": 10.0}, "structure": {"cell": {"a": 4.892, "b": 6.432, "c": 7.274, "alpha": 101.4, "beta": 102.89, "gamma": 111.92}, "sites": [["Mn", "1a", 0, 0, 0], ["C", "2i", 0.0946, 0.8747, 0.3823], ["C", "2i", 0.1034, 0.8559, 0.5707], ["C", "2i", 0.216, 0.7414, 0.2531], ["O", "2i", 0.194, 0.7683, 0.0827], ["O", "2i", 0.3339, 0.6225, 0.3245], ["O", "2i", 0.455, 0.2949, 0.1326], ["N", "2i", 0.01, 0.9823, 0.6878], ["H", "2i", 0.193, 0.7423, 0.6275], ["H", "2i", 0.4025, 0.6819, 0.9457], ["H", "2i", 0.4419, 0.4411, 0.1945]], "relaxed_in": "r²SCAN+rVV10", "starting_structure": "a measured one from the Crystallography Open Database"}, "ground_state": {"method": "r²SCAN+rVV10", "program": "dft", "energy_above_hull_meV_per_atom": 161, "magnetic_order": "antiferromagnetic"}, "notes_on_the_results": {"notes": ["Every transition is moved up by 1.69 eV, which makes the least direct gap 2.32 eV, as in HSE06. The band gap in HSE06 is 2.30 eV, and without phonons nothing is absorbed between the two.", "The transition across r²SCAN+rVV10's least direct gap is forbidden or nearly so: its Kane energy 2|p|²/m is under 0.01 eV. The first transition at that point whose mean Kane energy is 1 eV or more lies 2.90 eV higher.", "Some polarisation reaches 1 per μm at 2.32 eV, and each has done so by 4.70 eV. But they don't all reach it at once until 4.99 eV.", "Up to 9 eV, the mean ε₂, smoothed, has 5 peaks, of which the lowest in energy and the most prominent are 0.34 at 2.8 eV, 3.3 at 5.6 eV, 2.2 at 6.7 eV and 2.7 at 8.4 eV.", "The mean index rises by 0.0248 from 656 to 486 nm, for an Abbe number of 32.3, which doesn't count, since the crystal absorbs at or near those wavelengths.", "Sunlight (AM1.5G) offers 9.0 mA/cm² above the band gap of 2.30 eV, of which a film 500 nm thick on a mirror, with no reflection at its front, absorbs 5.5. With only the radiative loss of a perfect absorber with that gap, a film's efficiency would be 10.0%. That is as uncertain as the absorption near the edge.", "The shift exceeds the gap that it corrects, so the strength of the absorption near the edge is uncertain. Where that absorption is strong, the index is uncertain too, even at long wavelengths. In a magnet one shift for all transitions is crude, and those within an ion's own shell, which colour many such crystals, are missing. Local fields would lower the index and the absorption most for light polarised perpendicular to its chains.", "The remaining notes are on the crystal's structure and ground state.", "Its volume ends 7% smaller than in the measured structure from which it began. The calculation leaves out thermal and zero-point expansion."]}, "run_times": {"this_property": ["HSE06 single point with band energies (42 atoms, 24 k-points, bands at 4 k-points, spin-polarised): 81 s on 16 vCPUs (AMD EPYC).", "r²SCAN+rVV10 single point with independent-particle optics, 2 runs (42 atoms, 120 k-points, spin-polarised): 72 s (1 k-point for the optics, 60 empty bands) and 27 min (108 empty bands) on 16 vCPUs (AMD EPYC).", "Together these used 7.8 vCPU-hours."]}}